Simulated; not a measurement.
{"formula": "MoSeS", "space_group": "P-6m2", "property": "dielectric response", "method": {"name": "r²SCAN perturbation theory for the field, and r²SCAN+rVV10 finite displacements for the vibrations, at 0 K", "program": "dft"}, "notes": ["In our tests on crystals that have gaps under 1.5 eV and no Pb or Bi, the electronic permittivity was up to 40% off.", "The indices and the reflectance, at normal incidence, hold well below the gap and above the vibrations, and the polarisability is by Clausius and Mossotti's relation. A single permittivity is a mean over directions, and the single index and the reflectance follow from the mean electronic permittivity. The principal indices are listed lowest first, and the birefringence is their spread.", "Tensors have x along a and y in the plane of a and b, and a Born tensor is that of the atom at its site's listed position, with a row for each direction of the field. An element's sites are numbered in the structure's order.", "The listed frequencies are harmonic, at Γ and transverse, with each degenerate set given once. Stability away from Γ wasn't calculated.", "The static permittivity is for a cell that keeps its shape, so it leaves out any part from a piezoelectric strain."], "caution": "Some of these results are doubtful; see the notes after them.", "values": {"static_permittivity": 12.7, "electronic_permittivity": 12.5, "ionic_permittivity": 0.21, "refractive_index": 3.53, "principal_refractive_indices": [2.525, 3.94, 3.94], "birefringence": 1.415, "reflectance_below_the_gap": 0.312, "electronic_polarisability_Å3_per_formula_unit": 11.0, "static_permittivity_tensor": [[15.8, 0, 0], [0, 15.8, 0], [0, 0, 6.43]], "electronic_permittivity_tensor": [[15.5, 0, 0], [0, 15.5, 0], [0, 0, 6.37]], "born_charges_e": [{"site": "Mo1", "mean": -0.74, "tensor": [[-0.79, 0, 0], [0, -0.79, 0], [0, 0, -0.64]]}, {"site": "Mo2", "mean": -1.36, "tensor": [[-1.71, 0, 0], [0, -1.71, 0], [0, 0, -0.66]]}, {"site": "Se", "mean": 0.67, "tensor": [[0.85, 0, 0], [0, 0.85, 0], [0, 0, 0.3]]}, {"site": "S", "mean": 0.38, "tensor": [[0.4, 0, 0], [0, 0.4, 0], [0, 0, 0.35]]}], "infrared_active_frequencies_cm-1": [28, 49, 292, 360, 372, 460], "permittivity_that_each_adds": [0.0, 0.0, 0.16, 0.01, 0.03, 0.01], "other_optical_frequencies_cm-1": [171, 247, 279, 409], "highest_polar_longitudinal_frequency_cm-1": 461}, "measured": ["Measured on MoSSe (P3m1): highest zone-centre phonon 442 cm⁻¹ (film, 1 layer, 10 K, Raman).", "Measured on MoSSe (Janus 2H-type monolayer, P3m1): highest zone-centre phonon 441 cm⁻¹ (monolayer, 298 K, Raman).", "Measured on MoSSe (Janus 2H-type monolayer, P3m1): highest zone-centre phonon 444 cm⁻¹ (monolayer, 10 K, Raman)."], "structure": {"cell": {"a": 3.237, "c": 12.766}, "sites": [["Mo", "1a", 0, 0, 0], ["Mo", "1d", "1/3", "2/3", 0.5], ["Se", "2g", 0, 0, 0.3683], ["S", "2h", "1/3", "2/3", 0.1204]], "relaxed_in": "r²SCAN+rVV10", "starting_structure": "a calculated one from the Alexandria database"}, "ground_state": {"method": "r²SCAN+rVV10", "program": "dft", "energy_above_hull_meV_per_atom": 13, "magnetic_order": "none"}, "notes_on_the_results": {"notes": ["The least direct gap is only 0.85 eV in r²SCAN, whose gaps are usually too narrow, so the electronic permittivity and the figures that follow from it may be too large. In our tests r²SCAN's ε∞ was 7% above measurement in GaAs, but 29% in Cu₂O, whose band edge has d states.", "Of the 0.21 that the ions add to the mean permittivity, 0.16 comes from the vibration at 292 cm⁻¹ (kinetic energy 62% Mo and 38% Se) and 0.03 from that at 372 cm⁻¹ (60% S and 40% Mo). The polar vibrations' mean frequency, weighted by what each adds and taken over inverse squares, is 308 cm⁻¹. That leaves out those under 292 cm⁻¹, which together add under 0.01.", "The lowest optical vibration's kinetic energy is 52% Mo, 24% S and 24% Se, and the highest one's 60% S and 40% Mo.", "The remaining notes are on the crystal's structure and ground state.", "At its size, the gap in r²SCAN+rVV10 is typically 20 to 40% too narrow, by our tests, and can be under half the real one."], "on_the_method": {"known_error": "In our tests against measurements, in r²SCAN, electronic permittivities over 5, in transition metals' compounds, were typically 16% too high (12 crystals), and static ones under 20 in those compounds were 13% off (10, mostly measured at room temperature)."}}, "run_times": {"this_property": ["r²SCAN+rVV10 finite-difference Γ-point phonons with their ground state (6 atoms, 300 k-points): 35 s on 16 vCPUs (AMD EPYC).", "r²SCAN DFPT permittivity and Born charges with their ground state (6 atoms, 300 k-points, 300-point k-mesh for the density and further k-points of its own for the field's response): 13 s on 16 vCPUs (AMD EPYC).", "Together these used 13 vCPU-minutes."]}}